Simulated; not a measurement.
{"formula": "Cu(H2PO2)2", "space_group": "Pbca", "property": "relaxed structure and formation energy", "method": {"name": "r²SCAN+rVV10", "program": "dft", "known_error": "On layered crystals in our tests, it missed measured formation enthalpies by 0.08 eV per atom and volumes by 1.9% on average. Its competing phases and elements may have used any of our builds. Put on one zero, their energies agreed within 0.13 meV per atom in nine of ten, but about one magnetic run in fifty ended in another state."}, "notes": ["The hull is built from a list of measured and predicted phases of these elements, in the same method. Most of those were relaxed by a learned potential and then loosely by DFT, which in a few left the potential's cell as it was.", "In our tests the cohesive energies of 22 transition metals missed by 0.4 eV per atom on average, and a compound carries its elements' errors in proportion.", "The formation energy leaves out zero-point energy, which matters with so much hydrogen.", "A label such as H1 counts that element's sites, in the structure's order.", "The formation energy is relative to fcc Cu, H₂ molecules, black P (measured enthalpies usually start from red P or else from white P, which lies higher) and O₂ molecules.", "r²SCAN binds monovalent Cu in oxides too weakly against divalent Cu and the metal, by about 0.1 eV for each Cu atom in our test against measurement. So it makes Cu₂O unstable against CuO and Cu, though the real one is stable.", "Without a U, the gap in r²SCAN+rVV10 of a compound with moments on an open d shell can be several times too narrow.", "r²SCAN+rVV10 can choose the wrong magnetic order, or give one to a crystal that really has none."], "caution": "Some of these results are doubtful; see the notes after them.", "values": {"formation_energy_eV_per_atom": -1.049, "energy_above_hull_meV_per_atom": 176, "cohesive_energy_eV_per_atom": 3.95, "band_gap_eV": 1.89, "gap_is_direct": true, "least_direct_gap_eV": 1.89, "density_g_per_cm3": 2.84, "volume_Å3_per_atom": 10.27, "magnetic_order": "antiferromagnetic", "kind_of_order_is_decided_in_this_method": false, "net_moment_μB_per_formula_unit": 0.0, "dimensions_of_bonding": 2, "is_polar": false, "nearest_neighbours_Å": {"H–P": 1.4, "P–O": 1.52, "Cu–O": 1.94}, "neighbours": {"Cu": "6 O (2 at 1.94, 2 at 1.96 and 2 at 2.58 Å)", "H1": "1 P at 1.41 Å", "H2": "1 P at 1.40 Å", "P": "2 H at 1.40 and 1.41 Å and 2 O at 1.52 and 1.53 Å (O–P–O 118°)", "O1": "1 P at 1.53 Å and 2 Cu at 1.96 and 2.58 Å", "O2": "1 P at 1.52 Å and 1 Cu at 1.94 Å (P–O–Cu 125°)"}, "lowest_mixture_of_other_formulas": [{"formula": "(H3PO4)2·H2O", "space_group": "P2_1/c", "share_of_atoms": 0.768, "formation_energy_eV_per_atom": -1.559, "structure_is_from": "the Materials Project"}, {"formula": "CuP2", "space_group": "P2_1/c", "share_of_atoms": 0.111, "formation_energy_eV_per_atom": -0.168, "structure_is_from": "the Materials Project"}, {"formula": "Cu2P", "space_group": "Fm-3m", "share_of_atoms": 0.081, "formation_energy_eV_per_atom": -0.118, "structure_is_from": "Alexandria"}, {"formula": "H2", "space_group": "I4/mmm", "share_of_atoms": 0.04, "formation_energy_eV_per_atom": -0.004, "structure_is_from": "the Materials Project"}], "energy_above_that_mixture_meV_per_atom": 176}, "measured": ["Measured at 270 K: a = 5.326 Å, b = 6.272 Å and c = 14.259 Å (Naumov et al., Acta Crystallographica C, 2002; COD 2012673). The relaxed volume is 5.1% smaller. In the measured cell, the relaxed fractional coordinates put every atom but H within 0.07 Å of its measured place, and every H within 0.25 Å. A measured place of H is often rough, above all where it was found with X-rays, which hardly see H and put it too near the atom that it is bonded to.", "Measured: volume 10.83 Å³/atom (270 K, diffraction)."], "structure": {"cell": {"a": 5.242, "b": 6.187, "c": 13.933}, "sites": [["Cu", "4a", 0, 0, 0], ["H", "8c", 0.0135, 0.2224, 0.2828], ["H", "8c", 0.0858, 0.0898, 0.6481], ["P", "8c", 0.0433, 0.1052, 0.3685], ["O", "8c", 0.0988, 0.7149, 0.0493], ["O", "8c", 0.1725, 0.5631, 0.3799]], "relaxed_in": "r²SCAN+rVV10", "before_relaxation": {"source": "a measured one from the Crystallography Open Database", "space_group": "Pbca", "cell": {"a": 5.326, "b": 6.272, "c": 14.259}, "sites": [["Cu", "4a", 0, 0, 0], ["H", "8c", 0.029, 0.214, 0.291], ["H", "8c", 0.071, 0.053, 0.645], ["P", "8c", 0.0461, 0.1103, 0.3692], ["O", "8c", 0.0997, 0.7201, 0.0529], ["O", "8c", 0.1767, 0.5678, 0.3841]]}}, "notes_on_the_results": {"notes": ["DFT reaches this structure both by itself and after a learned potential has taken the relaxation's first steps. No distortion of lower symmetry was looked for, except any that an order of spins or orbitals brings, so the crystal may be unstable against one.", "Its volume ends 5% smaller than in the measured structure from which it began. The calculation leaves out thermal and zero-point expansion.", "Through its 6 O, Cu shares corners with 4 Cu (Cu–O–Cu 126°) and 6 P. Through its 2 H and 2 O, P shares corners with 3 Cu.", "The strongest bonds, judged by their lengths, form layers, and the shortest contact between those is H–H at 2.24 Å. Between atoms other than H it is P–O at 3.65 Å.", "Another structure of this formula, a measured one (COD 2012672) in space group P2_1/c, is level with the crystal, and has nearly the same volume.", "The relaxed crystal is itself among the listed phases, one from the Materials Project, and the Materials Project or the COD lists a sample in its space group.", "The magnetic order is undecided, since the lowest states are too close to rank with confidence.", "The gap depends on the order: in r²SCAN+rVV10 and on the same k-points, another state, with a net moment of 1.0 μB per formula unit, has a gap that is 0.11 eV narrower.", "The band gap is direct, at a point near k = (0.31, 0, 0.5). Here k is in the reciprocal axes of the conventional cell."]}, "run_times": {"relaxation_and_ground_state": ["The learned potential PET-MAD, first guess at the structure, which DFT may not use (44 atoms): 20 s on 4 vCPUs (AMD EPYC).", "r²SCAN+rVV10 single point, 13 runs: from 14 s (44 atoms, 18 k-points, light settings) to 84 s (88 atoms, 8 k-points, spin-polarised, light settings) on 4 vCPUs, summing to 8.1 min.", "r²SCAN+rVV10 single point, 3 runs (spin-polarised, light settings): from 9 s (44 atoms, 24 k-points) to 18 s (88 atoms, 8 k-points) on 16 vCPUs (AMD EPYC), summing to 37 s.", "r²SCAN+rVV10 single point (88 atoms, 12 k-points, spin-polarised, light settings): 4 s on one H100 GPU.", "r²SCAN+rVV10 relaxation, 4 runs (44 atoms, spin-polarised): from 22 s (80 k-points, 2 steps) to 31 s (80 k-points, 3 steps) on 16 vCPUs (AMD EPYC), summing to 1.9 min.", "r²SCAN+rVV10 relaxation (44 atoms, 18 k-points, spin-polarised, 8 steps): 70 s on 4 vCPUs (Intel Xeon 6975P-C).", "r²SCAN+rVV10 single point with band energies, 2 runs (44 atoms, 80 k-points, spin-polarised): 34 s (bands at 45 k-points) and 55 s (bands at 58 k-points) on 16 vCPUs (AMD EPYC).", "Together these used 1.7 vCPU-hours and 4 s of an H100."]}}